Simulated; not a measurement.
{"formula": "Sr2RuIrO6", "space_group": "R-3", "property": "surface energy and work function", "of": {"face": "(0 0 0 1)", "terminations": ["Ir, with SrO3 at 1.11 Å beneath it as cut", "SrO3, with Ru at 1.10 Å beneath it as cut"]}, "method": {"name": "r²SCAN on a slab", "program": "dft", "known_error": "In our r²SCAN tests on four faces of Fe and Ni, work functions were 0.25 to 1.0 eV too low, and Fe's mean surface energy matched measurement; other magnets' are untested."}, "notes": ["The slab was started in the crystal's magnetic order, and no other was tried at the face.", "The surface stress is rough: in our test on one face of a metal, it went from 0.8 to 1.9 N/m with the mesh and the thickness.", "The moments are sizes, for each element's outermost atoms, however deep those lie. Each is within a sphere whose radius is about 0.4 of its atom's shortest bond, so a change in that bond at the face changes the value by that alone.", "The cut breaks 21.8 Sr–O (2.77 Å) and 10.9 Ir–O (2.03 Å) bonds per nm², for the two new faces together.", "The slab's two sides differ, so its energy and stress are their means, and any pair of numbers is in the order of the terminations.", "The slab is bare and stoichiometric. A learned potential (PET-OMat) chose its cut and starting positions, from which r²SCAN relaxed it, with its middle held. A reconstruction may have been missed, and no other thickness was tried.", "The values leave out spin–orbit coupling.", "The remaining notes are on the crystal's structure and ground state.", "The magnetic orders were compared without spin–orbit coupling, which is strong on Ru and Ir, and can change which is lowest.", "r²SCAN can choose the wrong magnetic order, or give one to a crystal that really has none."], "caution": "Some of these results are doubtful; see the notes after them.", "values": {"mean_surface_energy_J_per_m2": 1.35, "work_function_eV": [4.62, 4.52], "mean_tensile_surface_stress_averaged_over_directions_N_per_m": -0.9, "outer_atoms_move_out_from_slab_middle_A": [{"Ir": -0.65}, {"O": -0.06, "Sr": -0.02}], "moment_within_spheres_of_topmost_atoms_μB": [{"Ir": 0.03, "Ru": 0.81}, {"Ir": 0.68, "Ru": 1.27}], "their_moment_within_spheres_in_the_crystal_μB": [{"Ir": 0.32, "Ru": 1.33}, {"Ir": 0.32, "Ru": 1.33}]}, "structure": {"cell": {"a": 5.638, "c": 13.304}, "sites": [["Sr", "6c", 0, 0, 0.2506], ["Ru", "3a", 0, 0, 0], ["Ir", "3b", 0, 0, 0.5], ["O", "18f", 0.0054, 0.4385, 0.7496]], "relaxed_in": "r²SCAN", "starting_structure": "a calculated one from the Alexandria database", "slab": {"atoms": 30, "thickness_A": 13.3, "surface_cell": {"a": 5.64, "b": 5.64, "gamma": 120.0}}}, "ground_state": {"method": "r²SCAN", "program": "dft", "energy_above_hull_meV_per_atom": 26, "magnetic_order": "ferromagnetic"}, "notes_on_the_results": {"notes": ["Another cut of this face, which the learned potential puts about as low or lower, wasn't calculated to the end or failed a check.", "The remaining notes are on the crystal's structure and ground state.", "Without a U, the gap in r²SCAN of a compound with moments on an open d shell can be several times too narrow."]}, "run_times": {"this_property": ["The learned potential PET-OMat, first guess at the structure, which DFT may not use (10 atoms): 9 s on 4 vCPUs (AMD EPYC).", "The learned potential PET-OMat, screening and relaxations of candidate slabs, 3 runs (at most 96 atoms): from 1.7 min (1 face) to 4.9 min (13 faces) on 16 vCPUs, summing to 8.3 min.", "r²SCAN relaxation in a fixed cell, 5 runs (spin-polarised, cell with vacuum): from 79 s (30 atoms, 49 k-points, 7 steps) to 20 min (60 atoms, 28 k-points, 17 steps) on 16 vCPUs, summing to 28 min.", "r²SCAN single point, 10 runs (spin-polarised): from 35 s (10 atoms, 1,610 k-points) to 3.9 min (60 atoms, 60 k-points, cell with vacuum) on 16 vCPUs, summing to 17 min.", "r²SCAN single point with band energies, 2 runs (spin-polarised, cell with vacuum): 3.4 min (60 atoms, 60 k-points, bands at 22 k-points) and 3.8 min (40 atoms, 70 k-points, bands at 29 k-points) on 16 vCPUs.", "Together these used 16 vCPU-hours.", "These runs were for 5 cuts of its faces together."]}}